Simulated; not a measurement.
{"formula": "Hf2Co3Si5", "space_group": "Cmc2_1", "property": "plasma frequency and Fermi velocity", "method": {"name": "r²SCAN", "program": "The DFT code and BoltzTraP2 26.3.1", "known_error": "In our tests on 28 metals, its plasma frequencies missed the measured ones by 13% in the median and were mostly too high, most of all in the magnets Fe and FeSn, at 1.7 and 2.6 times the measured."}, "notes": ["BoltzTraP2 interpolated the bands from 1008 irreducible k-points. The sums over the Fermi surface are at 300 K, without spin–orbit coupling. The plasma frequency is Drude's, unscreened. All electrons are taken to have one mean free path λ, which isn't calculated. Correlations that make electrons heavier are left out.", "The remaining notes are on the crystal's structure and ground state.", "r²SCAN puts the magnetic metals Cr, Fe and Co too low in energy beside many of their compounds, so one that has been made can seem unstable, most of all where that element is among its competing phases."], "values": {"plasma_frequency_eV": 2.4, "rms_fermi_velocity_1e5_m_per_s": 3.28, "resistivity_times_mean_free_path_1e-16_ohm_m2": 29.9, "lowest_plasma_frequency_eV": 1.11, "highest_plasma_frequency_eV": 3.61, "resistivity_times_mean_free_path_along_best_axis_1e-16_ohm_m2": 13.7, "resistivity_times_mean_free_path_along_worst_axis_1e-16_ohm_m2": 115}, "structure": {"cell": {"a": 3.812, "b": 22.441, "c": 6.236}, "sites": [["Hf", "4a", 0, 0.0238, 0], ["Hf", "4a", 0, 0.3259, 0.011], ["Co", "4a", 0, 0.1072, 0.2649], ["Co", "4a", 0, 0.2766, 0.4773], ["Co", "4a", 0, 0.4469, 0.2271], ["Si", "4a", 0, 0.0954, 0.6288], ["Si", "4a", 0, 0.2048, 0.1896], ["Si", "4a", 0, 0.2163, 0.7806], ["Si", "4a", 0, 0.3795, 0.5236], ["Si", "4a", 0, 0.4484, 0.8447]], "relaxed_in": "r²SCAN", "starting_structure": "a calculated one from the Alexandria database"}, "ground_state": {"method": "r²SCAN", "program": "dft", "energy_above_hull_meV_per_atom": 47, "magnetic_order": "none"}, "notes_on_the_results": {"notes": ["The plasma frequency is 3.61 eV along a, 1.73 along c and 1.11 along b, with a root mean square of 2.40. On their own k-mesh, these sums have 0.27 states per eV and atom at the Fermi level.", "The resistivity times λ is 13.7 × 10⁻¹⁶ Ω m² along a, 53.3 along c and 115 along b, with a harmonic mean of 29.9."]}, "run_times": {"this_property": ["r²SCAN single point with band energies, 8 runs (20 atoms, 160 k-points): from 19 s (bands at 68 k-points) to 92 s (bands at 390 k-points) on 16 vCPUs, summing to 7.8 min.", "BoltzTraP2, band interpolation and Boltzmann transport, 4 runs (20 atoms, 6 bands): from 2 s (170 irreducible k-points) to 9 s (1,008 irreducible k-points) on 4 vCPUs, summing to 18 s.", "Together these used 2.1 vCPU-hours."]}}